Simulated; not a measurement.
{"formula": "Ca2PdZn", "space_group": "P4/mmm", "property": "optical response and colour of a metal", "method": {"name": "r²SCAN", "program": "dft", "known_error": "In our tests on 21 metals, its reflectance near 633 nm missed the measured one by 4 percentage points in the median, but by 19 to 28 in copper, TiN and AuAl₂, and in an earlier test by 38 in VN."}, "notes": ["The spectrum is that of independent particles, without local fields or spin–orbit coupling. The free electrons' damping isn't calculated, but taken as 0.1 eV. The transitions between bands are smeared by 0.1 eV, and their lifetimes, which would smooth peaks and dips, are left out.", "A reflectance is a flat surface's at normal incidence, and the colour is that of its mirror reflection in daylight. They and ε are means over polarisations. The film is free-standing and has that mean ε, and the sunlight is AM1.5G. The sphere is far smaller than the wavelength, and a value for a range is a mean over photon energy.", "The lowest plasmon is taken as the first energy at which ε₁ rises through zero with an ε₂ under 2, or under 5 if that zero is sharp. The strongest peak of energy loss can lie far higher. Over 8 eV ε₁ often grazes zero, so the plasmon can be many eV wide, and another zero could have counted. Its energy hasn't been tested against measurement."], "caution": "The crystal's structure or ground state is in some doubt; see the notes after the results.", "values": {"unscreened_plasma_energy_of_free_electrons_eV": 5.97, "least_unscreened_plasma_energy_over_polarisations_eV": 5.28, "polarisation_of_plasmon_and_onset": "across c", "lowest_plasmon_eV": 10.11, "interband_onset_eV": null, "reflectance_percent": {"450 nm": 44, "550 nm": 65, "633 nm": 71, "650 nm": 70}, "permittivity_at_633_nm": {"ε1": -10, "ε2": 8.2}, "interband_ε2": {"0.5 eV": 15, "0.75 eV": 9.5, "1 eV": 16, "1.25 eV": 14, "1.5 eV": 14, "2 eV": 7.1, "3 eV": 5.9, "5 eV": 4.6}, "plasmonic_quality_−ε1/ε2_at_633_nm": 1.2, "colour_CIELAB": {"L*": 84, "a*": 1, "b*": 19, "C*": 19}, "sunlight_absorbed_by_an_opaque_piece_percent": 31, "daylight_through_a_10_nm_film_percent": 52, "width_of_hyperbolic_range_eV": 0.0, "absorption_of_a_small_sphere_in_water_um2_per_um3": {"400 to 700 nm": 39, "700 to 1350 nm": 6.2}, "mean_interband_ε2_from_800_to_2500_nm": 13}, "structure": {"cell": {"a": 5.013, "c": 3.628}, "sites": [["Ca", "2e", 0, 0.5, 0.5], ["Pd", "1a", 0, 0, 0], ["Zn", "1c", 0.5, 0.5, 0]], "relaxed_in": "r²SCAN", "starting_structure": "a calculated one from the Alexandria database"}, "ground_state": {"method": "r²SCAN", "program": "dft", "energy_above_hull_meV_per_atom": 97, "magnetic_order": "none"}, "notes_on_the_results": {"notes": ["The free electrons' plasma energy is 5.97 eV (6.3 across c and 5.3 along c). The plasmon is given for light polarised across c, where the crystal conducts best. That polarisation's ε₁ first rises through zero at 5.07 eV, but with an ε₂ of 3.8 that is too damped to count as a plasmon. With such a loss a zero counts only if its width is under a fifth of its energy, and this one's width is more than that energy. The lowest zero that is sharp, or has little loss, is the plasmon at 10.11 eV. By axis, the lowest plasmons are: none under 8 eV (a zero at 5.07 eV is too damped) across c and 5.37 eV (a zero at 4.07 eV is too damped) along c.", "Up to 8 eV, the mean ε₂ of the transitions between bands has local peaks of 17 at 1.1 eV, 6.0 at 2.9 eV and 4.7 at 4.9 eV. For light polarised across c, the ε₂ of the transitions between bands is already over 1 at 0.3 eV, the lowest energy that is looked at, so no onset is given. A clear window, in which it stays under 1 just above the plasmon, is looked for only where the plasmon lies under 5 eV.", "At 633 nm, by axis, ε is −8.8 + 8.6i across c and −13 + 7.5i along c. Depending on the polarisation, it reflects 67% across c and 78% along c, a contrast of 11 points.", "Between 0.5 and 5 eV, a small sphere of it in water absorbs with its most prominent peak at 4.04 eV, where its cross-section for each volume is 77 μm² per μm³ and ε is −1.4 + 4.1i for the polarisation that absorbs most. The sphere's plasmon needs ε₁ near −3.5 and a small ε₂.", "From 4.07 eV to 4.92 eV, ε₁ is negative for one polarisation and positive for another, and that is the widest of several such stretches. But to count as hyperbolic it has to be larger in size than ε₂ in both, and no such range is 0.05 eV wide. Within that stretch it comes nearest at 4.23 eV, where ε is −0.78 + 3.8i across c and 0.67 + 3.4i along c.", "The remaining notes are on the crystal's structure and ground state.", "Another structure of this formula, one from OQMD in space group P2_1/m, lies 96 meV per atom below the crystal."]}, "run_times": {"this_property": ["r²SCAN single point with independent-particle optics (4 atoms, 648 k-points, 324-point k-mesh for the optics, 69 bands, k·p interpolation between the k-points): 41 s on 4 vCPUs (Intel Xeon)."]}}